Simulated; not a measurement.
{"formula": "Cs2RbBiF6", "space_group": "Fm-3m", "property": "band gap under pressure", "method": {"name": "r²SCAN, from cells of slightly less and more volume with the shape and atoms relaxed, at 0 K", "program": "dft", "known_error": "In our tests of r²SCAN on nine mostly stiff crystals without moments, the gap's dE/d ln V was on average 1.0 eV from the measured one and its dE/dP 7 meV per GPa, though a soft crystal's error per GPa can be many times that."}, "notes": ["The slopes leave out spin–orbit coupling, which can change them.", "The remaining notes are on the crystal's structure and ground state.", "A real form can lie above another if it is made at high pressure or temperature. DFT can also misrank two forms, as r²SCAN puts rutile above anatase, and hcp Co above bcc.", "Without spin–orbit coupling, the gap in r²SCAN of a compound of Pb, Bi or Po can be far wider than the real one, as it is in PbTe and Bi₂Te₃.", "With spin–orbit coupling a gap in r²SCAN is usually too narrow, so it needn't be nearer the real one than the gap without."], "caution": "Some of these results are doubtful; see the notes after them.", "values": {"gap_slope_with_pressure_meV_per_GPa": -1.2, "gap_slope_with_log_volume_eV": 0.04, "least_direct_gap_slope_with_log_volume_eV": -0.75, "hydrostatic_bulk_modulus_GPa": 30.5}, "structure": {"cell": {"a": 9.813}, "sites": [["Cs", "8c", 0.25, 0.25, 0.25], ["Rb", "4a", 0, 0, 0], ["Bi", "4b", 0.5, 0.5, 0.5], ["F", "24e", 0.2703, 0, 0]], "relaxed_in": "r²SCAN", "starting_structure": "a measured one from the Crystallography Open Database"}, "ground_state": {"method": "r²SCAN", "program": "dft", "energy_above_hull_meV_per_atom": 19, "band_gap_eV": 5.25, "band_gap_with_spin_orbit_eV": 4.47, "magnetic_order": "none"}, "notes_on_the_results": {"notes": ["With 2% less and more volume (steps of 0.02 in ln V), and the shape and atoms relaxed, the pressure changes by +0.65 and −0.57 GPa, which is a bulk modulus of 30.5 GPa.", "The r²SCAN gap changes by −3 meV when squeezed and by −1 meV when stretched, so dE/d ln V is 0.04 eV and dE/dP is −1.2 meV per GPa. The two sides differ, so that slope is rough.", "The least direct gap changes by +14 meV when squeezed and by −16 meV when stretched, so its dE/d ln V is −0.75 eV and its dE/dP is 24.5 meV per GPa.", "Its elastic constants give a hydrostatic bulk modulus of 28.7 GPa instead, so the modulus and any slopes are rough.", "A slope of under 1 eV in the volume is within the method's error, so even its sign is unsure.", "The remaining notes are on the crystal's structure and ground state.", "The crystal lies 19 meV per atom above another structure of this formula, one from Alexandria in space group P2_1/c."]}, "run_times": {"this_property": ["r²SCAN relaxation in a fixed cell, 3 runs (10 atoms, 6×6×6 k-mesh): from 14 s (2 steps) to 23 s (3 steps) on 4 vCPUs (AMD EPYC), summing to 53 s.", "r²SCAN single point with band energies, 3 runs (10 atoms, 4×4×4 k-mesh, bands at 24 k-points): 10 to 13 s each on 4 vCPUs (AMD EPYC), summing to 36 s.", "Together these used 5.9 vCPU-minutes."]}}